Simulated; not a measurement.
{"formula": "HgCr2Se4", "space_group": "Fd-3m", "property": "magnetic moments under pressure", "method": {"name": "r²SCAN, from cells of slightly less and more volume with the shape and atoms relaxed, at 0 K", "program": "dft", "known_error": "In our tests of r²SCAN on three strongly magnetic metals, the net moment's fall with pressure was within 12% of the measured one in two of them, but three times too small in YFe₂, and in 29 crystals whose d ln m/d ln V was 1 or more, another meta-GGA found no magnetic order in half, and typically differed by a factor of two in the rest."}, "notes": ["The values leave out spin–orbit coupling.", "The remaining notes are on the crystal's structure and ground state.", "r²SCAN can give a metal moments that are too large, or that the real one lacks, and can choose the wrong order."], "caution": "The crystal's structure or ground state is in some doubt; see the notes after the results.", "values": {"log_moment_slope_with_log_volume": 0.47, "hydrostatic_bulk_modulus_GPa": 72.4}, "measured": ["The measured bulk modulus is 77.7 GPa, with its pressure derivative fixed at 4, by compression in helium (quoted by Efthimiopoulos et al., Physical Review B, 2016).", "A bulk modulus that is fitted to volumes under pressure depends on how fast the fit lets it rise with pressure, and can be off by several per cent. At room temperature it also tends to lie below its value at 0 K.", "Measured: bulk modulus 77.7 GPa (powder, high-pressure equation of state)."], "structure": {"origin_choice": 2, "cell": {"a": 10.828}, "sites": [["Hg", "8a", 0.125, 0.125, 0.125], ["Cr", "16d", 0.5, 0.5, 0.5], ["Se", "32e", 0.2654, 0.2654, 0.2654]], "relaxed_in": "r²SCAN", "starting_structure": "a calculated one from the Materials Project"}, "ground_state": {"method": "r²SCAN", "program": "dft", "energy_above_hull_meV_per_atom": 0, "magnetic_order": "ferromagnetic"}, "notes_on_the_results": {"notes": ["With 2% less and more volume (steps of 0.02 in ln V), and the shape and atoms relaxed, in the same magnetic order, the pressure changes by +1.52 and −1.38 GPa, which is a bulk modulus of 72.4 GPa.", "The integral of the spin density's size, which is 1.03 μB per atom, changes by −0.92% when squeezed and by +0.95% when stretched, so d ln m/d ln V is 0.47. The net moment doesn't change.", "The remaining notes are on the crystal's structure and ground state.", "The gap depends on the magnetic order: on the k-points of the final runs in r²SCAN, an order with opposed spins at +17.2 meV per Cr has a gap of about 0.7 eV, where the given order has none.", "The ground state's bands, in r²SCAN, touch or overlap only slightly, and that functional can close a real gap."]}, "run_times": {"this_property": ["r²SCAN relaxation in a fixed cell, 3 runs (14 atoms, 7×7×7 k-mesh, spin-polarised): from 19 s (1 step) to 31 s (3 steps) on 16 vCPUs (AMD EPYC), summing to 74 s."]}}